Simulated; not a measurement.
{"formula": "TlAgUS3", "space_group": "Cmcm", "property": "electric field gradients and quadrupole couplings", "method": {"name": "r²SCAN+rVV10", "program": "dft", "known_error": "In our tests on 74 crystals, none a known magnet or with a U, 83 quadrupole couplings lay typically 10% from the measured ones, but small ones can be far off, and in four salts with nearly degenerate d orbitals Fe's Mössbauer splittings were mostly 1.6 to 3 times too large."}, "notes": ["The gradients are for atoms at rest. Vzz is the tensor's principal value of largest size. A coupling is the size of eQVzz/h, for the isotope's tabulated quadrupole moment Q (Stone, IAEA, INDC(NDS)-0833, 2021). A site's number counts its element's sites in the structure's order.", "Spin–orbit coupling is left out, which can move the gradients at and beside Tl and U. In our tests it moved some heavy elements' by next to nothing, and Bi's in Bi₂Se₃ by over half.", "We haven't compared a gradient at Tl with measurement, so the known error doesn't cover it.", "The gradients are those of the magnetic state, whose order, uneven filling of the orbitals or slight distortion can give a site a gradient or an asymmetry that the structure's symmetry forbids. Where it makes a site's atoms differ, the largest is given. An NQR line leaves out the hyperfine field of that order, which would split it.", "The remaining notes are on the crystal's structure and ground state.", "A partly filled 5f shell has several states in r²SCAN, and a calculation can end in one that is up to 0.1 eV per atom above the lowest, with another gap and another ranking of the magnetic orders.", "The ground state's moments on uranium are the spins alone, without the orbital moments that spin–orbit coupling brings. The real moments on uranium, and their order, may be quite different, or they may vanish.", "r²SCAN puts the filled 5f levels of uranium too high and the empty ones too low, so the real gap may be much wider than r²SCAN's.", "With spin–orbit coupling a gap in r²SCAN+rVV10 is usually too narrow, so it needn't be nearer the real one than the gap without.", "r²SCAN+rVV10 can choose the wrong magnetic order, or give one to a crystal that really has none."], "caution": "Some of these results are doubtful; see the notes after them.", "structure": {"cell": {"a": 4.108, "b": 13.486, "c": 10.555}, "sites": [["Tl", "4c", 0, 0.2665, 0.25], ["Ag", "4c", 0, 0.5635, 0.25], ["U", "4a", 0, 0, 0], ["S", "4c", 0, 0.9428, 0.25], ["S", "8f", 0, 0.3697, 0.5324]], "relaxed_in": "r²SCAN+rVV10", "starting_structure": "a calculated one from the Open Quantum Materials Database"}, "values": {"sites": {"Tl": {"Vzz_1e21_V_per_m2": -4.9, "asymmetry": 0.45}, "Ag": {"Vzz_1e21_V_per_m2": -7.34, "asymmetry": 0.01}, "U": {"Vzz_1e21_V_per_m2": null}, "S1": {"Vzz_1e21_V_per_m2": -4.27, "asymmetry": 0.18, "Vzz_axis": "along c", "isotope": "33S", "quadrupole_coupling_size_MHz": 7.17, "highest_NQR_line_MHz": 3.6}, "S2": {"Vzz_1e21_V_per_m2": 6.99, "asymmetry": 0.12, "Vzz_axis": "towards a neighbouring Ag", "isotope": "33S", "quadrupole_coupling_size_MHz": 11.7, "highest_NQR_line_MHz": 5.88}}}, "ground_state": {"method": "r²SCAN+rVV10", "program": "dft", "energy_above_hull_meV_per_atom": 0, "magnetic_order": "ferromagnetic"}, "notes_on_the_results": {"notes": ["In 10²¹ V/m², Vzz comes out as +15.2 (asymmetry 0.82) at U. That isn't given as a value, since the f shell may be partly filled, and this calculation can't be relied on for which of its orbitals are filled.", "By Löwdin's projections, S1's p orbital along the axis of Vzz holds 1.53 electrons, and the two across it 1.55 each on average; S2's p orbital along the axis of Vzz holds 1.48 electrons, and the two across it 1.55 each on average. These counts move charge from anions to cations, so they compare only between sites with like neighbours, and to about 0.03 electron. In our tests an imbalance of under 0.2 electron followed the gradient poorly.", "Where the asymmetry is near 1, Vzz's sign and axis say little."]}, "run_times": {"this_property": ["r²SCAN+rVV10 single point with electric field gradients (12 atoms, 192 k-points, spin-polarised): 3.4 min on 16 vCPUs (Intel Xeon).", "r²SCAN+rVV10 single point (12 atoms, 192 k-points, spin-polarised): 6.4 min on 16 vCPUs (Intel Xeon).", "Together these used 2.6 vCPU-hours."]}}